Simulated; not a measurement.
{"formula": "AuTeO4", "space_group": "P2_1/c", "property": "Bader charges", "method": {"name": "r²SCAN, with Bader's analysis of the density", "program": "our DFT code", "known_error": "In our tests on over 100 crystals, our DFT code's and VASP's mean charges of an element differed by 0.01 e in the median, and by about 0.3 e at most, in perchlorates, where our DFT code's match a calculation with all the electrons."}, "notes": ["Sites are numbered by element in the order of the structure's list, and are given only where an element's atoms differ by 0.05 e or more.", "A Bader charge is not an oxidation state: in a salt it's usually smaller, and in an alloy it also counts how the atoms share the space.", "Our own script averages the atoms' charges, and gives any maximum of the density on a bond between two like atoms of a non-metal or metalloid to those atoms.", "Electrons between the atoms, as in an electride, count as an atom's unless the density has a maximum there.", "The values leave out spin–orbit coupling.", "The remaining notes are on the crystal's structure and ground state.", "Without a U, r²SCAN can turn an insulating oxide or halide with moments into a metal.", "r²SCAN can give a metal moments that are too large, or that the real one lacks, and can choose the wrong order."], "values": {"mean_charges_e": {"Au": 1.05, "Te": 3.38, "O": -1.11}, "charges_of_unlike_sites_e": {"O1": -1.01, "O2": -1.2}, "mean_basin_volumes_Å3": {"Au": 17.3, "Te": 8.8, "O": 11.7}}, "structure": {"cell": {"a": 5.807, "b": 4.825, "c": 5.392, "beta": 105.66}, "sites": [["Au", "2a", 0, 0, 0], ["Te", "2d", 0.5, 0, 0.5], ["O", "4e", 0.1763, 0.1372, 0.3707], ["O", "4e", 0.3986, 0.6809, 0.2776]], "relaxed_in": "r²SCAN", "starting_structure": "a calculated one from the Alexandria database"}, "ground_state": {"method": "r²SCAN", "program": "our DFT code", "energy_above_hull_meV_per_atom": 72, "magnetic_order": "antiferromagnetic"}, "run_times": {"this_property": ["Our DFT code, r²SCAN single point with Bader charges (12 atoms, 648 k-points, spin-polarised): 88 s on 16 vCPUs (AMD EPYC)."]}}